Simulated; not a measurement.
{"formula": "Cs3NaTe2", "space_group": "Ibam", "property": "band gap", "method": {"name": "HSE06, without phonons or spin–orbit coupling, but for the values that name the coupling", "program": "dft", "known_error": "In our tests on 150 semiconductors to which it gave 1 to 4 eV, HSE06 missed the measured gap by 0.3 eV on average, and was up to about 1 eV too narrow in ionic ones."}, "notes": ["The change that spin–orbit coupling makes to the gap is from HSE06 made self-consistent with it.", "In our tests on 16 gaps under 4 eV, HSE06 with the coupling was 0.2 eV narrower than measured on average, and it can be 1 eV narrower in an ionic crystal.", "Coordinates of k are in the reciprocal axes of the conventional cell."], "values": {"band_gap_eV": 2.64, "gap_type": "indirect", "valence_top_at": "zone-boundary point k = (0.5, 0.5, 0)", "conduction_bottom_at": "Γ", "least_direct_gap_eV": 2.71, "least_direct_gap_at": "Γ", "band_gap_with_spin_orbit_eV": 2.49, "least_direct_gap_with_spin_orbit_eV": 2.54}, "structure": {"cell": {"a": 8.661, "b": 16.948, "c": 7.715}, "sites": [["Cs", "4a", 0, 0, 0.25], ["Cs", "8j", 0.216, 0.3271, 0], ["Na", "4b", 0.5, 0, 0.25], ["Te", "8j", 0.2038, 0.6081, 0]], "relaxed_in": "r²SCAN+rVV10", "starting_structure": "a calculated one from the Alexandria database"}, "ground_state": {"method": "r²SCAN+rVV10", "program": "dft", "energy_above_hull_meV_per_atom": 47, "band_gap_eV": 2.27, "band_gap_with_spin_orbit_eV": 2.14, "magnetic_order": "none"}, "run_times": {"this_property": ["HSE06 single point with band energies, 2 runs (12 atoms): 24 s (9 k-points, bands at 2 k-points) and 37 s (16 k-points, bands at 3 k-points) on 16 vCPUs (Intel Xeon).", "HSE06+SOC single point with band energies (12 atoms, 9 k-points, bands at 2 k-points): 89 s on 32 vCPUs (Intel Xeon).", "Together these used 64 vCPU-minutes."]}}